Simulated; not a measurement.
{"formula": "Ni3In", "space_group": "P6_3/mmc", "property": "lattice thermal conductivity", "of": {"temperature_K": 300}, "method": {"name": "the phonons' Boltzmann equation with three-phonon, four-phonon and isotope scattering but none by electrons or spins, and wave-like tunnelling between branches, on forces from r²SCAN", "program": "The DFT code, phono3py 4.13 and FourPhonon 1.3, with our own scripts for the force constants", "known_error": "In our test on six metals, against the lattice's part in published calculations that have the electrons' scattering, three came within 15% and three were about 2 to 4 times too high, and four carbides and nitrides that we checked for their high values were 4 to 9 times too high."}, "notes": ["Those differ slightly, which adds to the error of any difference between the runs, and can by itself fail a check.", "The conductivity is a mean over directions, for the perfect lattice as it is at 0 K, whether or not that survives to this temperature.", "The force constants were fitted to the forces in 40 randomly displaced supercells, without the long-range forces of Born charges, which need a gap.", "In r²SCAN the crystal has no gap, or one of under 0.1 eV. Heat that electrons carry, which is most of a good metal's, is left out, and so is their scattering of phonons. In our test, InAs, InSb and black phosphorus, whose calculated gaps are under 0.1 eV, came within 13% of their measured conductivities. Cu, TiC and θ-TaN came within 15% of the lattice's part in published calculations that have that scattering, but W was 4 times as high. Al was about 2 to 3.5 times as high as published even without it. TiN, HfN, TaC and NbC, which were checked for their high values, were 4 to 9 times as high as published lattice parts.", "The strongest bonds set the cubic forces' share, which says little of a loosely held atom.", "The carriers' medians are weighted by the heat that each mode carries, and that of the free path needn't be the product of the other two. These medians follow whichever modes still carry the heat, so more scattering can raise them.", "Branches are counted from the lowest at each wavevector.", "The phonons' mesh has 1,573 wavevectors, and a listed mode's share of the heat is that of all its equivalent wavevectors together. The modes nearest Γ also stand for the longer waves that the mesh misses, so their shares, and those of the lowest frequencies, depend on the mesh.", "Tunnelling between branches is in the conductivity, and is left out of the shares of the heat and of the medians. Tunnelling isn't calculated again for any figure in grains, with one isotope or without four-phonon scattering.", "The grains' walls are taken to scatter every phonon.", "The heat capacity and the diffusivity too are the vibrations' alone.", "The supercells' electrons are smeared by 0.2 eV, which weakens any anomaly that comes from the Fermi surface.", "Wavevectors q are in the reciprocal axes of the conventional cell."], "caution": "Some of these results are doubtful; see the notes after them.", "structure": {"cell": {"a": 5.298, "c": 4.175}, "sites": [["Ni", "6h", 0.844, 0.688, 0.25], ["In", "2c", "1/3", "2/3", 0.25]], "relaxed_in": "r²SCAN", "starting_structure": "a calculated one from the Materials Project"}, "values": {"conductivity_W_per_m_K": 5.1, "conductivity_by_axis_W_per_m_K": {"a": 4.2, "b": 4.2, "c": 6.8}, "isotopically_pure_conductivity_W_per_m_K": 5.2, "conductivity_in_100_nm_grains_W_per_m_K": 3.9, "lattice_thermal_diffusivity_mm2_per_s": 1.7, "isochoric_heat_capacity_MJ_per_m3_K": 3.07, "heat_carriers": {"median_free_path_nm": 13, "median_speed_km_per_s": 2.4, "median_lifetime_ps": 4.8, "percent_of_heat_capacity_that_carries_half_the_heat": 1.7}, "frequency_below_which_heat_is_carried_cm-1": {"50%": 72, "90%": 190}, "percent_of_heat_by_frequency_cm-1": {"0 to 25": 8, "25 to 50": 28, "50 to 75": 16, "75 to 100": 11, "100 to 125": 10, "125 to 150": 6, "150 to 175": 7, "175 to 200": 8, "200 to 225": 4, "over 225": 2}, "percent_of_heat_by_branch": {"1": 17, "2": 19, "3": 26, "4": 3, "5": 5, "6": 4, "7 to 24": 25}, "modes_that_carry_the_most_heat": [{"branch": 3, "at": "q = (1/11, 0, 0)", "equivalent_wavevectors": 6, "frequency_cm-1": 33, "speed_km_per_s": 4.8, "lifetime_ps": 44, "percent_of_heat": 6.0}, {"branch": 3, "at": "q = (1/11, 0, 1/13)", "equivalent_wavevectors": 12, "frequency_cm-1": 46, "speed_km_per_s": 5.1, "lifetime_ps": 20, "percent_of_heat": 5.0}, {"branch": 3, "at": "q = (0, 0, 1/13)", "equivalent_wavevectors": 2, "frequency_cm-1": 35, "speed_km_per_s": 5.6, "lifetime_ps": 48, "percent_of_heat": 3.0}, {"branch": 2, "at": "q = (1/11, 0, 1/13)", "equivalent_wavevectors": 12, "frequency_cm-1": 26, "speed_km_per_s": 2.8, "lifetime_ps": 38, "percent_of_heat": 2.9}, {"branch": 2, "at": "q = (1/11, 0, 0)", "equivalent_wavevectors": 6, "frequency_cm-1": 17, "speed_km_per_s": 2.6, "lifetime_ps": 67, "percent_of_heat": 2.6}, {"branch": 1, "at": "q = (1/11, 0, 0)", "equivalent_wavevectors": 6, "frequency_cm-1": 15, "speed_km_per_s": 2.3, "lifetime_ps": 66, "percent_of_heat": 2.0}, {"branch": 1, "at": "q = (1/11, 0, 1/13)", "equivalent_wavevectors": 12, "frequency_cm-1": 22, "speed_km_per_s": 2.4, "lifetime_ps": 34, "percent_of_heat": 1.9}, {"branch": 3, "at": "q = (1/11, 0, 2/13)", "equivalent_wavevectors": 12, "frequency_cm-1": 74, "speed_km_per_s": 5.1, "lifetime_ps": 8.0, "percent_of_heat": 1.6}], "heat_capacity_weighted_anharmonic_linewidth_percent_of_frequency": 1.7, "cubic_forces_at_classical_thermal_displacements_percent_of_harmonic": 18, "four_phonon_percent_of_heat_carrying_phonons_scattering": 7, "tunnelling_percent_of_conductivity": 5}, "ground_state": {"method": "r²SCAN", "program": "dft", "energy_above_hull_meV_per_atom": 51, "magnetic_order": "antiferromagnetic"}, "notes_on_the_results": {"notes": ["The forces are those of the antiferromagnetic state that was calculated, at 0 K. Its spins then have less symmetry than the crystal, so the fit averages the force constants over their domains, and misses the harmonic forces by 0.9%. Heat that the spins carry is left out, and so is their scattering of phonons. That scattering would lower the lattice's part, above all where the spins are disordered.", "The conductivity would be 8% higher without four-phonon scattering, and 1% lower in the relaxation-time approximation.", "Our own correction for the longest sound waves, which phono3py's mesh samples poorly, gives 10% of the conductivity.", "A separate calculation of its harmonic spectrum, by frozen waves, found no imaginary mode at its own wavevectors.", "The remaining notes are on the crystal's structure and ground state.", "DFT often gives a metal weak moments that the real one lacks, so this one's may not be real.", "In its magnetic order, a distortion strains the crystal by up to 0.3%, which is averaged out in the structure that is given."]}, "run_times": {"this_property": ["Drawing of randomly displaced supercells: 1 s on 4 vCPUs (AMD EPYC).", "r²SCAN single point, 43 runs (spin-polarised): from 82 s (48 atoms, 36 k-points) to 5.5 min (80 atoms, 48 k-points) on 16 vCPUs (AMD EPYC), summing to 1.9 h.", "r²SCAN single point (80 atoms, 3×3×3 k-mesh, spin-polarised): 30 min on 16 vCPUs (AMD EPYC).", "phono3py and FourPhonon, phonon Boltzmann transport with three-phonon scattering and randomly sampled four-phonon processes, after a fit of force constants to given forces (8 atoms, 1,573 three-phonon q-points): 3.9 min on 16 vCPUs (AMD EPYC).", "Together these used 39 vCPU-hours."]}}